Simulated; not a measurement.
{"formula": "AgCu2TaS4", "space_group": "P-42m", "property": "spin–orbit splittings at the band edges", "method": {"name": "r²SCAN with spin–orbit coupling", "program": "dft", "known_error": "In our tests on 11 semiconductors with no atom heavier than tellurium, r²SCAN's split-off energies were typically 5% under the measured ones (in Carrier and Wei, arXiv:cond-mat/0403409), while its gaps are usually too narrow, and its spin splittings have had only one test against measurement (Sakano et al., arXiv:1205.3005)."}, "notes": ["The bands, and so the gap, were made self-consistent with spin–orbit coupling, with no atom moved.", "Coordinates of k are in the reciprocal axes of the conventional cell.", "The remaining notes are on the crystal's structure and ground state.", "r²SCAN puts Cu's and Ag's filled d levels too high, so such a compound's gap is typically 0.6 to 1.1 eV too narrow, and can close."], "structure": {"cell": {"a": 5.536, "c": 5.982}, "sites": [["Ag", "1a", 0, 0, 0], ["Cu", "2f", 0.5, 0, 0.5], ["Ta", "1c", 0, 0, 0.5], ["S", "4n", 0.2467, 0.2467, 0.287]], "relaxed_in": "r²SCAN", "starting_structure": "a calculated one, made by putting other elements into a structure from the Materials Project or the Crystallography Open Database and relaxing it with the learned potential PET-OMat"}, "values": {"r²SCAN_gap_without_the_coupling_eV": 2.01, "r²SCAN_gap_with_the_coupling_eV": 1.96, "valence_top_at": "A", "conduction_bottom_at": "near k = (0.02, 0.02, 0.5)", "valence_spin_splitting_meV": 0, "valence_spin_splitting_coefficient_α_eV_Å": 0.08, "conduction_spin_splitting_meV": 18, "conduction_spin_splitting_coefficient_α_eV_Å": 0.28}, "ground_state": {"method": "r²SCAN", "program": "dft", "energy_above_hull_meV_per_atom": 0, "magnetic_order": "none"}, "notes_on_the_results": {"notes": ["Without the coupling, the valence edge at A has three levels within 159 meV. With it, the second pair of levels there lies 43 meV lower than the first, and the third 187 meV lower. The closest fit to one threefold level has a split-off energy of 58 meV, with the reverse of the coupling's sign in p orbitals. That doesn't count as a value, since unrelated levels can fit an energy so far under their spread by chance.", "Without the coupling, the conduction edge isn't a threefold level that lies clear of the other bands, so it gets no split-off energy.", "Spins at the valence edge: the band's two branches lie within 1 meV of each other. Near A they part by 2αk, with a linear coefficient α of 0.08 eV Å across [0 0 1] and next to nothing along it. The two branches carry next to no spin. What they have is about 2% of a full spin, and its share on one axis, 50%, doesn't count.", "Spins at the conduction edge: the band's two branches lie 18 meV apart. The edge lies 0.033 Å⁻¹ from Z, where time reversal makes them meet, and 5.2 meV lower than the band there. Near Z they part by 2αk, with a linear coefficient α of 0.28 eV Å across [0 0 1] and next to nothing along it. The spins turn the opposite way to k as k goes round the point, in Dresselhaus's pattern. Their component along any one axis makes up at most 50% of their squared length, with each direction of k weighted by its splitting squared. By the same measure, Rashba's pattern makes up 0%."]}, "run_times": {"this_property": ["r²SCAN+SOC single point with band energies (8 atoms, 48 k-points, with a search for the band edges over many further k-points): 38 s on 16 vCPUs (Intel Xeon)."]}}